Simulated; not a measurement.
{"formula": "Ba4MgTa10O30", "space_group": "Imm2", "property": "Bader charges", "method": {"name": "r²SCAN, with Bader's analysis of the density", "program": "our DFT code", "known_error": "In our tests on over 100 crystals, our DFT code's and VASP's mean charges of an element differed by 0.01 e in the median, and by about 0.3 e at most, in perchlorates, where our DFT code's match a calculation with all the electrons."}, "notes": ["Sites are numbered by element in the order of the structure's list, and are given only where an element's atoms differ by 0.05 e or more.", "A Bader charge is not an oxidation state: in a salt it's usually smaller, and in an alloy it also counts how the atoms share the space.", "Our own script averages the atoms' charges, and gives any maximum of the density on a bond between two like atoms of a non-metal or metalloid to those atoms.", "The values leave out spin–orbit coupling.", "The remaining notes are on the crystal's structure and ground state.", "In a wide-gap oxide of Ti, V, Nb, Ta, Mo or W, the gap in r²SCAN is typically 0 to 15% below the measured edge of absorption, by our tests."], "structure": {"cell": {"a": 7.791, "b": 10.221, "c": 15.199}, "sites": [["Ba", "2a", 0, 0, 0], ["Ba", "2a", 0, 0, 0.4102], ["Ba", "2b", 0, 0.5, 0.4898], ["Ba", "2b", 0, 0.5, 0.8972], ["Mg", "2a", 0, 0, 0.6753], ["Ta", "4c", 0.2509, 0, 0.2012], ["Ta", "8e", 0.2489, 0.3128, 0.072], ["Ta", "8e", 0.2504, 0.3164, 0.3235], ["O", "2a", 0, 0, 0.1827], ["O", "2b", 0, 0.5, 0.721], ["O", "4c", 0.2349, 0, 0.8722], ["O", "4c", 0.2838, 0, 0.5365], ["O", "4d", 0, 0.1396, 0.5711], ["O", "4d", 0, 0.198, 0.8475], ["O", "4d", 0, 0.2948, 0.0791], ["O", "4d", 0, 0.3353, 0.33], ["O", "8e", 0.2124, 0.1343, 0.7039], ["O", "8e", 0.2203, 0.3695, 0.6082], ["O", "8e", 0.2325, 0.2468, 0.4543], ["O", "8e", 0.2296, 0.1302, 0.2969]], "relaxed_in": "r²SCAN", "starting_structure": "a calculated one from the Materials Project"}, "values": {"mean_charges_e": {"Ba": 1.65, "Mg": 1.78, "Ta": 3.06, "O": -1.3}, "charges_of_unlike_sites_e": {"O1": -1.28, "O2": -1.27, "O3": -1.34, "O4": -1.33, "O5": -1.36, "O6": -1.29, "O7": -1.26, "O8": -1.26, "O9": -1.31, "O10": -1.29, "O11": -1.28, "O12": -1.3}, "mean_basin_volumes_Å3": {"Ba": 22.8, "Mg": 5.2, "Ta": 9.0, "O": 13.9}}, "ground_state": {"method": "r²SCAN", "program": "our DFT code", "energy_above_hull_meV_per_atom": 18, "magnetic_order": "none"}, "run_times": {"this_property": ["Our DFT code, r²SCAN single point with Bader charges (45 atoms, 72 k-points): 31 s on 16 vCPUs (AMD EPYC)."]}}